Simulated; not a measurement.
{"formula": "KCu2MoCl8", "space_group": "P-1", "property": "Bader charges", "method": {"name": "r²SCAN+U+rVV10 (U = 2.7 eV on Mo), with Bader's analysis of the density", "program": "our DFT code", "known_error": "In our tests on over 100 crystals, our DFT code's and VASP's mean charges of an element differed by 0.01 e in the median, and by about 0.3 e at most, in perchlorates, where our DFT code's match a calculation with all the electrons."}, "notes": ["Sites are numbered by element in the order of the structure's list, and are given only where an element's atoms differ by 0.05 e or more.", "A Bader charge is not an oxidation state: in a salt it's usually smaller, and in an alloy it also counts how the atoms share the space.", "Our own script averages the atoms' charges, and gives any maximum of the density on a bond between two like atoms of a non-metal or metalloid to those atoms.", "The remaining notes are on the crystal's structure and ground state.", "r²SCAN binds monovalent Cu in halides too weakly against divalent Cu and the metal, by 0.3 to 0.5 eV for each Cu atom in our tests against measurement. So it makes the real CuCl, CuBr and CuI unstable, and halides with less Cu too stable.", "r²SCAN+U+rVV10 can choose the wrong magnetic order, or give one to a crystal that really has none."], "caution": "The crystal's structure or ground state is in some doubt; see the notes after the results.", "structure": {"cell": {"a": 5.982, "b": 6.448, "c": 8.268, "alpha": 71.24, "beta": 80.2, "gamma": 82.89}, "sites": [["K", "1a", 0, 0, 0], ["Cu", "2i", 0.4686, 0.5261, 0.8169], ["Mo", "1g", 0, 0.5, 0.5], ["Cl", "2i", 0.0846, 0.507, 0.7794], ["Cl", "2i", 0.1518, 0.8424, 0.3645], ["Cl", "2i", 0.365, 0.3094, 0.4532], ["Cl", "2i", 0.5017, 0.7723, 0.9553]], "relaxed_in": "r²SCAN+U+rVV10 (U = 2.7 eV on Mo)", "starting_structure": "a calculated one from the Alexandria database"}, "values": {"mean_charges_e": {"K": 0.88, "Cu": 0.86, "Mo": 1.98, "Cl": -0.57}, "charges_of_unlike_sites_e": {"Cl1": -0.62, "Cl2": -0.55, "Cl3": -0.53, "Cl4": -0.58}, "mean_basin_volumes_Å3": {"K": 21.8, "Cu": 13.3, "Mo": 12.5, "Cl": 28.9}}, "ground_state": {"method": "r²SCAN+U+rVV10", "program": "our DFT code", "energy_above_hull_meV_per_atom": 88, "magnetic_order": "ferrimagnetic"}, "notes_on_the_results": {"notes": ["The remaining notes are on the crystal's structure and ground state.", "The gap in r²SCAN+U+rVV10 may be too narrow, but a U on Mo or W can also open a gap in a crystal that is really a metal."]}, "run_times": {"this_property": ["Our DFT code, r²SCAN+U+rVV10 single point with Bader charges (12 atoms, 144 k-points, spin-polarised): 2.0 min on 16 vCPUs (Intel Xeon)."]}}